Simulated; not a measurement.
{"formula": "RhSb2", "space_group": "P2_1/c", "property": "Bader charges", "method": {"name": "r²SCAN, with Bader's analysis of the density", "program": "our DFT code", "known_error": "In our tests on over 100 crystals, our DFT code's and VASP's mean charges of an element differed by 0.01 e in the median, and by about 0.3 e at most, in perchlorates, where our DFT code's match a calculation with all the electrons."}, "notes": ["Sites are numbered by element in the order of the structure's list, and are given only where an element's atoms differ by 0.05 e or more.", "A Bader charge is not an oxidation state: in a salt it's usually smaller, and in an alloy it also counts how the atoms share the space.", "Our own script averages the atoms' charges, and gives any maximum of the density on a bond between two like atoms of a non-metal or metalloid to those atoms.", "The values leave out spin–orbit coupling.", "The remaining notes are on the crystal's structure and ground state.", "The ground state's two gaps alone don't show whether spin–orbit coupling has inverted the bands."], "caution": "The crystal's structure or ground state is in some doubt; see the notes after the results.", "values": {"mean_charges_e": {"Rh": -0.58, "Sb": 0.29}, "charges_of_unlike_sites_e": {"Sb1": 0.31, "Sb2": 0.26}, "mean_basin_volumes_Å3": {"Rh": 18.9, "Sb": 23.8}}, "structure": {"cell": {"a": 6.661, "b": 6.606, "c": 6.738, "beta": 116.21}, "sites": [["Rh", "4e", 0.2288, -0.0001, 0.2134], ["Sb", "4e", 0.1552, 0.1378, 0.8252], ["Sb", "4e", 0.349, 0.6357, 0.1274]], "relaxed_in": "r²SCAN", "starting_structure": "a measured one from the Crystallography Open Database"}, "ground_state": {"method": "r²SCAN", "program": "our DFT code", "energy_above_hull_meV_per_atom": 0, "magnetic_order": "none"}, "notes_on_the_results": {"notes": ["The remaining notes are on the crystal's structure and ground state.", "In r²SCAN, a gap as narrow as this crystal's is often half the real one, or less."]}, "run_times": {"this_property": ["Our DFT code, r²SCAN single point with Bader charges (12 atoms, 336 k-points): 31 s on 16 vCPUs (AMD EPYC)."]}}